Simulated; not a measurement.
{"formula": "Sn4As3Se", "space_group": "Cmmm", "property": "orbital make-up of the electronic states", "method": {"name": "r²SCAN+rVV10, with Löwdin's projections of the states", "program": "our DFT code", "known_error": "In our tests on 61 crystals, our DFT code and VASP agreed within 0.05 eV on a centre and 1 point on a share nine times in ten, but another choice of orbitals often changes a share by 10 to 60% of itself, and typically moves a centre by 0.1 eV, or by 0.3 for an early metal's d and 0.7 for a metal's p."}, "notes": ["Our DFT code projects the states on free atoms' orbitals, made orthogonal by Löwdin's method, and our own script averages over energy, so counts and shares are approximate.", "A shell's centre is the mean energy of the middle 80% of its filled states, over all its element's atoms, and its marks are the means around their 10% and 90% points. Its count includes its share of the bonds, so a formally empty shell has one too.", "Energies are from the Fermi level, and states are counted down to −17 eV. A shell may have gaps between its marks, so its centre is a mean and needn't be a level. Weight in a distant band can pull a mark far out, and the centre too.", "Densities of states are of both spins, and are converged to about 5%, except beside narrow peaks and in dips. Those at the Fermi level are averaged over about 0.1 eV, so beside a steep edge they take in its tail.", "The rest of the states lies in shells that aren't named, such as most elements' outer s, or in no orbital, as between the atoms.", "These states are calculated without spin–orbit coupling, which would split Se 4p and Sn 5p."], "values": {"filled_shells": {"Sn 5s": {"electrons_per_atom": 1.6, "centre_eV": -6.65, "lower_mark_eV": -10.7, "upper_mark_eV": -1.4}, "Sn 5p": {"electrons_per_atom": 2.0, "centre_eV": null, "lower_mark_eV": null, "upper_mark_eV": -1.0}, "As 4s": {"electrons_per_atom": 1.7, "centre_eV": -10.93, "lower_mark_eV": -12.6, "upper_mark_eV": -5.3}, "As 4p": {"electrons_per_atom": 3.6, "centre_eV": -3.34, "lower_mark_eV": -7.5, "upper_mark_eV": -1.0}, "Se 4p": {"electrons_per_atom": 4.4, "centre_eV": -3.7, "lower_mark_eV": -7.1, "upper_mark_eV": -1.4}}, "states_at_the_fermi_level_per_eV_per_atom": 0.36, "mean_states_per_eV_per_atom_in_ranges_from_the_fermi_level": {"−1.5 to 0 eV": 0.39, "−0.3 to 0 eV": 0.35, "0 to 0.3 eV": 0.46, "0 to 1.5 eV": 0.28}, "shares_at_the_fermi_level_percent": {"As 4p": 36, "Sn 5p": 27, "Sn 5s": 22, "Se 4p": 9, "As 4s": 2, "the rest": 3}, "states_at_the_fermi_level_per_eV_per_atom_of_its_element": {"Sn 5s": 0.16, "Sn 5p": 0.19, "As 4s": 0.023, "As 4p": 0.35, "Se 4p": 0.26}}, "structure": {"cell": {"a": 8.165, "b": 11.618, "c": 4.072}, "sites": [["Sn", "4g", 0.2585, 0, 0], ["Sn", "4j", 0, 0.2555, 0.5], ["As", "2c", 0.5, 0, 0.5], ["As", "4e", 0.25, 0.25, 0], ["Se", "2d", 0, 0, 0.5]], "relaxed_in": "r²SCAN+rVV10", "starting_structure": "a calculated one from the Alexandria database"}, "ground_state": {"method": "r²SCAN+rVV10", "program": "our DFT code", "energy_above_hull_meV_per_atom": 35, "magnetic_order": "none"}, "notes_on_the_results": {"notes": ["Part of Sn 5p lies far down, among the s bands, which pull its lower mark down to −12.0 eV, and can pull its centre too, which comes out at −4.42 eV, so neither is given as a value.", "Within 1.5 eV of the Fermi level the density of states, per eV and atom and averaged over about 0.1 eV, is highest (0.58) at −1.30 eV. Within 1.5 eV of the Fermi level it is lowest (0.082) at +1.15 eV."]}, "run_times": {"this_property": ["Our DFT code, r²SCAN+rVV10 single point with density of states (8 atoms, 324 k-points, 1,600-point k-mesh for the density of states): 27 s on 16 vCPUs (Intel Xeon)."]}}